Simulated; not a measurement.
{"formula": "Ce2NiS4", "space_group": "P2_1/m", "property": "electric field gradients and quadrupole couplings", "method": {"name": "r²SCAN", "program": "our DFT code", "known_error": "In our tests on 74 crystals, none a known magnet or with a U, 83 quadrupole couplings lay typically 10% from the measured ones, but small ones can be far off, and in four salts with nearly degenerate d orbitals Fe's Mössbauer splittings were mostly 1.6 to 3 times too large."}, "notes": ["The gradients are for atoms at rest. Vzz is the tensor's principal value of largest size. A coupling is the size of eQVzz/h, for the isotope's tabulated quadrupole moment Q (Stone, IAEA, INDC(NDS)-0833, 2021). A site's number counts its element's sites in the structure's order.", "Spin–orbit coupling is left out, which can move the gradients at and beside Ce. In our tests it moved some heavy elements' by next to nothing, and Bi's in Bi₂Se₃ by over half.", "The gradient at Ni is less sure than the known error says. In our repeats of gradients over 0.3 × 10²¹ V/m² that passed our other checks, our DFT code's and VASP's sizes differed by over a quarter at 17 of 48 sites of Ni and 12 of 44 of Ir, against 4% of all others.", "The gradients are those of the magnetic state, whose order, uneven filling of the orbitals or slight distortion can give a site a gradient or an asymmetry that the structure's symmetry forbids. Where it makes a site's atoms differ, the largest is given. An NQR line leaves out the hyperfine field of that order, which would split it.", "The remaining notes are on the crystal's structure and ground state.", "r²SCAN leaves the 4f electron of trivalent Ce at the Fermi level, which can make an insulator a metal. A partly filled 4f shell has several states in r²SCAN, and a calculation can end in one that is up to 0.1 eV per atom above the lowest.", "Without a U, r²SCAN can turn an insulating sulfide or selenide with moments into a metal, as r²SCAN did GaV₄S₈ in our tests, though most such metals had no gap in HSE06 either.", "r²SCAN can give a metal moments that are too large, or that the real one lacks, and can choose the wrong order."], "caution": "Some of these results are doubtful; see the notes after them.", "values": {"sites": {"Ce1": {"Vzz_1e21_V_per_m2": null}, "Ce2": {"Vzz_1e21_V_per_m2": null}, "Ni": {"Vzz_1e21_V_per_m2": -7.31, "asymmetry": 0.41, "isotope": "61Ni", "quadrupole_coupling_size_MHz": 28.6, "highest_NQR_line_MHz": 14.7}, "S1": {"Vzz_1e21_V_per_m2": -2.35, "asymmetry": 0.96, "Vzz_axis": "at 67° to its shortest bond (to Ni)", "isotope": "33S", "quadrupole_coupling_size_MHz": 3.95, "highest_NQR_line_MHz": 2.26}, "S2": {"Vzz_1e21_V_per_m2": -3.19, "asymmetry": 0.82, "Vzz_axis": "at 78° to its shortest bond (to Ni)", "isotope": "33S", "quadrupole_coupling_size_MHz": 5.35, "highest_NQR_line_MHz": 2.96}, "S3": {"Vzz_1e21_V_per_m2": 8.82, "asymmetry": 0.23, "Vzz_axis": "at 31° to its shortest bond (to Ni)", "isotope": "33S", "quadrupole_coupling_size_MHz": 14.8, "highest_NQR_line_MHz": 7.47}}}, "structure": {"cell": {"a": 6.586, "b": 5.767, "c": 7.991, "beta": 107.23}, "sites": [["Ce", "2e", 0.2293, 0.25, 0.4315], ["Ce", "2e", 0.2477, 0.25, 0.9387], ["Ni", "2e", 0.7431, 0.25, 0.8157], ["S", "2e", 0.9198, 0.25, 0.0974], ["S", "2e", 0.9274, 0.25, 0.6184], ["S", "4f", 0.4928, 0.5068, 0.7438]], "relaxed_in": "r²SCAN", "starting_structure": "a calculated one from the Alexandria database"}, "ground_state": {"method": "r²SCAN", "program": "our DFT code", "energy_above_hull_meV_per_atom": 62, "magnetic_order": "ferrimagnetic", "kind_of_order_is_decided_in_this_method": false}, "notes_on_the_results": {"notes": ["In 10²¹ V/m², Vzz comes out as −6.22 (asymmetry 0.22) at Ce1 and +8.81 (asymmetry 0.61) at Ce2. That isn't given as a value, since the f shell may be partly filled, and this calculation can't be relied on for which of its orbitals are filled.", "At S1, a coarser mesh of k-points changes the gradient by 10%.", "By Löwdin's projections, S1's p orbital along the axis of Vzz holds 1.59 electrons, and the two across it 1.55 each on average; S2's p orbital along the axis of Vzz holds 1.60 electrons, and the two across it 1.56 each on average; S3's p orbital along the axis of Vzz holds 1.38 electrons, and the two across it 1.59 each on average. These counts move charge from anions to cations, so they compare only between sites with like neighbours, and to about 0.03 electron. In our tests such counts followed large changes of a gradient, but not always those of about 10%.", "At Ni, a coarser mesh of k-points may change the gradient by up to a quarter, or by 0.04 × 10²¹ V/m² where it is small.", "Where the asymmetry is near 1, Vzz's sign and axis say little.", "The remaining notes are on the crystal's structure and ground state.", "The magnetic order is undecided, since the lowest states are too close to rank with confidence."]}, "run_times": {"this_property": ["Our DFT code, r²SCAN single point with electric field gradients, 2 runs (14 atoms, spin-polarised): 2.8 min (300 k-points) and 6.2 min (640 k-points) on 16 vCPUs (AMD EPYC).", "Our DFT code, r²SCAN single point with electric field gradients (14 atoms, 640 k-points, spin-polarised): 12 min on 32 vCPUs (Intel Xeon).", "Our DFT code, r²SCAN single point with electric field gradients, with its SCF unconverged (14 atoms, 640 k-points, spin-polarised): 12 min on 16 vCPUs (Intel Xeon).", "Our DFT code, r²SCAN single point (14 atoms, 336 k-points, spin-polarised): 7.6 min on 16 vCPUs (AMD EPYC).", "Together these used 14 vCPU-hours."]}}